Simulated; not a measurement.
{"material": "amorphous SiO₂/largely crystalline HfO₂ with an oxide layer of 50% Ba and 50% Po", "family": "dipole layers between amorphous silica and largely crystalline hafnia", "design": {"dopant": "Ba", "codopant": "Po", "share": 50}, "added_cations_1e14_per_cm2": {"Ba": 3.63, "Po": 3.63}, "method": "Learned potentials made this structure. NEP89 quenched the two films, and PET-MAD relaxed them, and then, with every mass set to 25 u, melted the middle of the stack at 5000 K, held it at 3200 K for 4.5 ps, cooled it to 1400 K in 9 ps and then to 100 K, and relaxed it. r²SCAN at 500 eV (PAW, Γ point, dipole correction) then relaxed it for up to 12 steps, towards 0.12 eV/Å. Atoms tagged 0 stayed where the potentials put them, and those tagged 2 moved as one body. The undoped stacks' and crystalline oxides' values were calculated beforehand in the DFT code, with the same PAW files. A threshold shift is the vacuum step of a blank, which is the same stack with a layer of HfO₂, less this stack's.", "check_against_measurements": "This method missed its check: for six elements, differences between mean shifts were 0.32 V off, where 0.25 was allowed and predicting no change gives 0.44. That supports a large change's direction, and not its size. The other quantities are unchecked. No measured shift was compared for Ba. No measured shift was compared for Po.", "limits": "There is no silicon channel, gate metal or fixed charge, and the layer was put at the interface by hand. The potentials have no explicit long-range electrostatics. PET-MAD's energies favour large dipoles more than r²SCAN's do, so it probably exaggerates differences between layers. The slab's free faces can set its gap. The melt's height is fixed by an assumed volume for each oxide, which the added thickness mostly repeats.", "note": "This is one small glass. Its step scatters from glass to glass by 0.6 to 1.2 V, depending on the layer, so only the mean of many is a prediction. A state's shares are as the DFT code divides it among the atoms, and another division would give other shares.", "zero_of_the_shifts": "The blank only adds HfO₂ to HfO₂, which should shift nothing, yet its vacuum step lies 0.26 ± 0.05 V from that of the stack with no layer, for an unknown cause. So the zero of these shifts is unsure by about that much, and those from the blank were mostly more negative than the measured ones.", "threshold_shift_of_all_cells_V": {"mean": -1.152, "standard_error": 0.073, "cells": 127, "mean_from_the_stack_with_no_layer": -0.888}, "r2SCAN": {"vacuum_step_hafnia_less_silica_eV": -1.296, "slab_gap_eV": 2.882, "highest_filled_state_shares": {"O": 0.95, "Si": 0.03, "Hf": 0.01, "Po": 0.01, "Ba": 0.01}, "lowest_empty_state_shares": {"O": 0.45, "Si": 0.01, "Hf": 0.05, "Po": 0.47, "Ba": 0.02}, "threshold_shift_V": -0.61, "largest_force_left_eV_per_angstrom": 0.062, "dopants": {"Ba": {"effective_coordination_number": 5.5, "oxygen_bond_angstrom": 2.732, "share_of_its_oxygens_on_Si": 0.74, "share_of_its_oxygens_on_Hf": 0.37}, "Po": {"effective_coordination_number": 3.46, "oxygen_bond_angstrom": 2.078, "share_of_its_oxygens_on_Si": 0.33, "share_of_its_oxygens_on_Hf": 0.53}}, "Si_O_Si_bridges": 41, "oxygens_on_one_Si": 14, "O_O_bonds": 0}, "structure_from_the_learned_potentials": {"cell_angstrom": [10.5, 10.5, 30.0], "elements": "O O O O O Si O Si O O O O Si O Si O Si O Si O O O O Si O Si Si Si O Si O O O Si O Si Si O Si Si O O Si O O Si O Si O O O O O O O Si Si O O O O Si O O O O O O Si O O Si O Hf O O O O Hf Hf O O Hf O O Hf O O Hf O Hf O O O O O Hf O Hf O O O O O O O Hf O O O Hf Hf Hf O O Hf O Hf Hf O O O Hf Hf Hf O O O O O O Hf Hf Hf O O Hf O O O O O O Hf Po Ba O Ba O O O O O O O O Po Ba Po O O Ba Po O", "tags": "00010111010101100110000000010110111000000010110111001100010111111011110112222121121122112121222212112222122121122112121222111122211211121111121211111111111111111111", "positions_angstrom": [[1.98, 3.914, 8.067], [7.871, 2.614, 8.185], [5.545, 5.747, 6.689], [4.591, 7.554, 10.074], [4.013, 0.08, 6.108], [2.805, 1.845, 11.488], [2.103, 7.262, 11.095], [1.931, 5.64, 11.18], [9.98, 6.447, 5.307], [9.825, 3.841, 12.922], [4.756, 4.007, 8.456], [8.576, 1.575, 10.615], [0.583, 4.335, 8.796], [6.625, 9.243, 10.389], [3.45, 8.152, 11.068], [0.914, 9.46, 9.046], [7.845, 2.907, 6.57], [3.176, 5.12, 10.298], [2.105, 10.41, 9.569], [8.814, 4.104, 6.048], [8.344, 1.584, 5.734], [6.611, 7.559, 8.366], [1.002, 4.284, 5.653], [5.262, 9.753, 6.725], [1.362, 9.98, 6.532], [8.335, 0.04, 6.256], [10.143, 5.045, 6.147], [9.217, 7.234, 15.784], [5.351, 8.254, 6.101], [6.276, 5.386, 12.288], [3.718, 0.774, 12.278], [2.798, 0.661, 8.36], [8.824, 0.882, 17.309], [8.91, 3.166, 14.271], [1.813, 2.704, 12.358], [9.176, 7.733, 5.945], [5.084, 4.227, 6.887], [10.095, 8.07, 7.242], [2.203, 3.553, 6.479], [0.196, 9.522, 7.597], [6.27, 3.27, 6.319], [4.989, 9.603, 8.312], [6.87, 5.478, 15.147], [9.394, 0.018, 7.512], [3.874, 2.594, 10.514], [4.351, 4.085, 10.043], [2.123, 1.965, 6.174], [3.598, 10.042, 13.41], [9.402, 6.26, 11.888], [5.444, 4.559, 11.154], [6.756, 10.362, 6.596], [8.835, 9.25, 5.328], [3.892, 8.562, 12.564], [9.072, 6.349, 17.14], [10.26, 2.956, 8.969], [2.582, 0.539, 6.761], [6.294, 7.138, 6.818], [3.156, 9.538, 10.335], [7.734, 7.048, 6.138], [6.677, 6.852, 11.737], [8.634, 4.222, 10.285], [8.968, 4.717, 11.8], [7.535, 4.415, 12.491], [0.002, 6.92, 14.941], [1.643, 1.034, 10.616], [10.331, 5.324, 7.75], [7.987, 4.27, 15.043], [0.725, 5.071, 10.238], [8.769, 2.736, 9.563], [3.533, 2.575, 19.057], [3.7, 4.014, 6.07], [5.674, 8.518, 9.325], [5.303, 2.394, 21.02], [1.84, 7.427, 23.165], [5.337, 0.744, 24.693], [0.089, 1.057, 22.867], [5.336, 3.551, 24.631], [0.25, 5.066, 19.009], [8.84, 2.177, 23.16], [5.294, 1.389, 18.982], [10.33, 2.789, 15.021], [1.837, 0.744, 24.688], [3.685, 3.9, 20.548], [1.89, 1.583, 17.253], [5.341, 8.804, 24.639], [5.34, 7.428, 23.17], [2.11, 9.864, 13.971], [2.237, 4.637, 15.626], [3.59, 10.093, 24.265], [1.956, 4.945, 20.852], [0.091, 10.095, 24.263], [3.33, 7.717, 18.992], [3.589, 1.058, 22.873], [8.84, 5.992, 24.69], [5.334, 5.99, 24.693], [7.093, 8.836, 22.688], [1.931, 1.195, 19.336], [0.089, 6.31, 22.871], [8.627, 1.269, 19.301], [5.349, 8.17, 20.982], [1.838, 5.991, 24.686], [3.589, 6.311, 22.87], [1.836, 3.551, 24.626], [7.088, 6.312, 22.878], [0.57, 10.176, 18.489], [3.582, 3.581, 22.676], [0.086, 4.84, 24.255], [4.566, 7.682, 16.498], [0.089, 8.831, 22.685], [8.621, 4.901, 20.309], [0.081, 3.724, 20.518], [3.585, 4.841, 24.257], [5.338, 2.177, 23.164], [8.777, 2.453, 21.062], [3.367, 5.184, 18.538], [7.09, 10.094, 24.269], [3.824, 0.052, 19.442], [1.838, 2.176, 23.157], [7.215, 8.822, 20.463], [1.842, 8.802, 24.634], [8.838, 3.553, 24.629], [0.084, 3.582, 22.672], [1.402, 3.73, 14.054], [1.846, 6.302, 19.39], [0.131, 8.995, 20.526], [1.728, 10.182, 20.748], [7.087, 3.585, 22.678], [7.089, 1.062, 22.879], [8.841, 8.803, 24.642], [4.951, 10.212, 14.232], [7.074, 2.592, 19.017], [7.087, 4.842, 24.262], [6.986, 3.796, 20.638], [3.487, 8.926, 20.547], [8.924, 7.648, 21.014], [8.844, 0.745, 24.69], [9.075, 6.453, 19.059], [1.83, 2.441, 21.003], [5.394, 4.958, 20.438], [1.829, 7.631, 21.059], [0.006, 2.174, 19.236], [3.598, 8.835, 22.683], [6.745, 10.468, 19.324], [8.84, 7.43, 23.171], [8.32, 7.886, 11.029], [6.395, 9.709, 16.115], [5.787, 5.512, 13.854], [2.462, 7.187, 14.714], [8.975, 10.15, 20.457], [0.228, 7.626, 19.053], [8.587, 9.21, 12.435], [7.322, 7.571, 18.948], [5.973, 5.205, 16.485], [9.187, 8.879, 16.21], [7.687, 6.922, 15.119], [1.891, 5.301, 12.749], [10.498, 0.075, 16.572], [10.298, 0.641, 12.602], [5.059, 6.484, 17.975], [5.054, 1.392, 17.075], [8.205, 1.811, 13.818], [6.52, 0.838, 12.099], [3.297, 2.911, 16.477], [2.782, 2.294, 14.651]]}, "structure_after_r2SCAN": {"cell_angstrom": [10.5, 10.5, 30.0], "elements": "O O O O O Si O Si O O O O Si O Si O Si O Si O O O O Si O Si Si Si O Si O O O Si O Si Si O Si Si O O Si O O Si O Si O O O O O O O Si Si O O O O Si O O O O O O Si O O Si O Hf O O O O Hf Hf O O Hf O O Hf O O Hf O Hf O O O O O Hf O Hf O O O O O O O Hf O O O Hf Hf Hf O O Hf O Hf Hf O O O Hf Hf Hf O O O O O O Hf Hf Hf O O Hf O O O O O O Hf Po Ba O Ba O O O O O O O O Po Ba Po O O Ba Po O", "tags": "00010111010101100110000000010110111000000010110111001100010111111011110112222121121122112121222212112222122121122112121222111122211211121111121211111111111111111111", "positions_angstrom": [[1.98, 3.914, 8.067], [7.871, 2.614, 8.185], [5.545, 5.747, 6.689], [4.587, 7.564, 10.074], [4.013, 0.08, 6.108], [2.738, 1.862, 11.458], [2.091, 7.301, 11.098], [1.925, 5.676, 11.145], [9.98, 6.447, 5.307], [9.79, 3.811, 12.933], [4.756, 4.007, 8.456], [8.596, 1.545, 10.601], [0.583, 4.335, 8.796], [6.614, 9.239, 10.403], [3.452, 8.178, 11.06], [0.914, 9.46, 9.046], [7.845, 2.907, 6.57], [3.166, 5.186, 10.237], [2.099, 10.41, 9.559], [8.814, 4.104, 6.048], [8.344, 1.584, 5.734], [6.611, 7.559, 8.366], [1.002, 4.284, 5.653], [5.262, 9.753, 6.725], [1.362, 9.98, 6.532], [8.335, 0.04, 6.256], [10.143, 5.045, 6.147], [9.295, 7.422, 15.618], [5.351, 8.254, 6.101], [6.231, 5.337, 12.339], [3.684, 0.81, 12.228], [2.798, 0.661, 8.36], [8.928, 1.086, 17.17], [8.932, 3.132, 14.299], [1.714, 2.691, 12.319], [9.176, 7.733, 5.945], [5.084, 4.227, 6.887], [10.095, 8.07, 7.242], [2.203, 3.553, 6.479], [0.196, 9.522, 7.597], [6.27, 3.27, 6.319], [4.989, 9.603, 8.312], [6.978, 5.544, 15.155], [9.394, 0.018, 7.512], [3.782, 2.63, 10.478], [4.31, 4.106, 10.03], [2.123, 1.965, 6.174], [3.628, 10.111, 13.389], [9.334, 6.222, 11.917], [5.359, 4.535, 11.212], [6.756, 10.362, 6.596], [8.835, 9.25, 5.328], [3.879, 8.612, 12.554], [9.187, 6.576, 17.002], [10.26, 2.956, 8.969], [2.582, 0.539, 6.761], [6.294, 7.138, 6.818], [3.164, 9.554, 10.318], [7.734, 7.048, 6.138], [6.601, 6.82, 11.809], [8.611, 4.19, 10.296], [8.921, 4.68, 11.816], [7.48, 4.339, 12.48], [0.086, 7.147, 14.774], [1.598, 1.019, 10.595], [10.331, 5.324, 7.75], [8.057, 4.29, 15.056], [0.71, 5.089, 10.231], [8.773, 2.719, 9.556], [3.688, 2.923, 18.88], [3.7, 4.014, 6.07], [5.677, 8.524, 9.323], [5.456, 2.766, 20.847], [1.988, 7.828, 22.996], [5.486, 1.145, 24.524], [0.238, 1.458, 22.698], [5.485, 3.952, 24.462], [0.403, 5.419, 18.864], [8.989, 2.578, 22.991], [5.453, 1.743, 18.831], [10.378, 2.731, 15.002], [1.986, 1.145, 24.519], [3.816, 4.27, 20.366], [2.095, 1.818, 17.093], [5.489, 9.205, 24.47], [5.489, 7.829, 23.0], [2.178, 9.949, 14.038], [2.199, 4.742, 15.574], [3.739, 10.494, 24.095], [2.096, 5.327, 20.726], [0.24, 10.496, 24.094], [3.471, 8.078, 18.83], [3.737, 1.46, 22.704], [8.988, 6.393, 24.521], [5.483, 6.392, 24.524], [7.242, 9.237, 22.519], [2.077, 1.531, 19.166], [0.238, 6.712, 22.702], [8.779, 1.617, 19.139], [5.495, 8.521, 20.81], [1.986, 6.392, 24.517], [3.737, 6.712, 22.701], [1.984, 3.952, 24.456], [7.237, 6.713, 22.708], [0.688, 10.489, 18.367], [3.731, 3.982, 22.506], [0.235, 5.241, 24.086], [4.732, 7.865, 16.342], [0.237, 9.232, 22.516], [8.767, 5.262, 20.162], [0.23, 4.074, 20.35], [3.734, 5.242, 24.088], [5.486, 2.578, 22.995], [8.928, 2.816, 20.888], [3.51, 5.52, 18.448], [7.239, 10.495, 24.1], [3.986, 0.408, 19.299], [1.986, 2.577, 22.988], [7.361, 9.18, 20.296], [1.991, 9.203, 24.465], [8.986, 3.954, 24.46], [0.233, 3.983, 22.503], [1.423, 3.763, 14.016], [1.982, 6.664, 19.256], [0.277, 9.367, 20.344], [1.878, 10.552, 20.594], [7.236, 3.986, 22.509], [7.238, 1.463, 22.71], [8.989, 9.204, 24.473], [5.021, 10.32, 14.128], [7.232, 2.935, 18.847], [7.236, 5.243, 24.093], [7.136, 4.149, 20.467], [3.63, 9.289, 20.384], [9.069, 8.019, 20.835], [8.992, 1.146, 24.521], [9.217, 6.798, 18.907], [1.984, 2.82, 20.815], [5.553, 5.31, 20.248], [1.964, 8.013, 20.892], [0.153, 2.529, 19.05], [3.746, 9.236, 22.514], [6.88, 10.815, 19.175], [8.989, 7.831, 23.001], [8.226, 7.858, 11.129], [6.533, 9.977, 16.004], [5.814, 5.46, 13.928], [2.549, 7.247, 14.665], [9.112, 10.516, 20.302], [0.366, 7.976, 18.872], [8.506, 9.184, 12.513], [7.463, 7.938, 18.759], [6.152, 5.394, 16.553], [9.259, 9.087, 16.038], [7.792, 6.976, 14.971], [1.912, 5.304, 12.706], [10.567, 0.261, 16.445], [10.262, 0.586, 12.57], [5.21, 6.791, 17.896], [5.216, 1.691, 16.92], [8.196, 1.776, 13.889], [6.487, 0.926, 12.054], [3.476, 3.127, 16.325], [2.975, 2.498, 14.501]]}, "run_times": ["melt and quench of 2 cells with the learned potential PET-MAD, 64 runs (164 atoms): 2,503 to 6,316 s each on 4 vCPUs (AMD EPYC, Intel Xeon).", "r²SCAN relaxation, 127 runs (164 atoms): 469 to 2,619 s each on 16 vCPUs (AMD EPYC, Intel Xeon).", "HSE06 single point, 4 runs (164 atoms): 750 to 1,124 s each on 16 vCPUs (AMD EPYC, Intel Xeon)."]}